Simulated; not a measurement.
{"material": "amorphous Si₆₀Zn₄₀ oxide", "nominal_atomic_percent": {"O": 61.54, "Si": 23.08, "Zn": 15.38}, "how_its_cells_were_made": "The learned potential PET-MAD-S 1.6 cooled 6 melts of about 100 atoms (starting temperature 3700 to 4300 K) at 81 to 94 K/ps, with its pressure corrected to DFT's, to 45% of their starting temperature, and then to 300 K in a few ps. VASP, in r²SCAN+rVV10 without spin, then relaxed each glass's atoms and volume at 0 K. Springs kept the hot anions from pairing. So fast a quench leaves more disorder than a real glass has, and the composition may really crystallise or unmix.", "cell": "Number 4 of 6. One cell's values scatter about the glass's.", "atoms_in_the_cell": {"O": 61, "Si": 23, "Zn": 15}, "structure": {"method": "A learned potential's quench, last relaxed in r²SCAN+rVV10 by our DFT code.", "cubic_cell_side_angstrom": 10.958, "positions_angstrom": {"O": [[2.67, 7.94, 3.84], [3.95, 2.15, 1.51], [7.03, 1.08, 0.75], [10.25, 0.39, 7.02], [2.69, 0.71, 10.66], [6.85, 3.28, 5.18], [9.13, 4.58, 4.77], [10.7, 5.01, 1.42], [6.26, 7.77, 3.67], [10.71, 0.13, 2.31], [2.93, 8.99, 10.93], [6.29, 1.64, 3.21], [9.18, 2.77, 7.41], [8.36, 1.17, 4.98], [3.72, 4.26, 5.69], [6.78, 5.83, 5.42], [7.35, 10.1, 7.66], [6.84, 9.44, 1.7], [0.46, 8.48, 2.64], [3.62, 9.55, 5.86], [4.59, 8.02, 1.71], [6.58, 8.32, 6.16], [2.26, 6.84, 1.54], [8.18, 4.72, 0.63], [9.74, 6.7, 10.54], [2.27, 10.36, 2.05], [9.3, 8.57, 8.73], [6.81, 3.95, 9.16], [0.47, 6.98, 8.48], [5.58, 4.38, 1.08], [6.83, 6.81, 1.29], [4.76, 2.37, 10.05], [1.92, 7.52, 6.31], [4.81, 10.53, 8.12], [3.93, 6.46, 10.62], [6.53, 10.08, 10.13], [4.7, 10.7, 0.97], [0.73, 2.72, 5.9], [1.07, 10.35, 4.46], [4.87, 3.0, 7.54], [1.5, 2.12, 2.13], [2.47, 3.46, 10.77], [6.68, 1.38, 8.68], [3.14, 7.68, 8.54], [10.05, 4.23, 9.87], [8.77, 6.22, 8.07], [2.35, 3.83, 7.84], [3.09, 4.2, 2.75], [3.12, 1.89, 4.16], [4.37, 5.45, 8.17], [0.59, 2.14, 8.54], [5.81, 0.87, 5.66], [1.36, 9.47, 8.11], [4.4, 7.03, 5.43], [9.51, 0.75, 9.39], [10.31, 2.62, 3.42], [5.82, 7.53, 8.97], [7.19, 4.85, 3.03], [10.3, 2.15, 0.74], [2.61, 1.32, 6.9], [1.01, 5.93, 3.76]], "Si": [[2.91, 2.59, 2.74], [10.87, 1.75, 2.2], [6.01, 7.21, 5.16], [1.56, 2.54, 7.28], [10.02, 1.6, 8.11], [9.69, 5.19, 0.19], [3.15, 8.09, 5.38], [6.29, 10.76, 8.69], [6.29, 10.58, 0.68], [5.85, 2.75, 8.87], [1.49, 7.26, 2.96], [6.16, 8.03, 2.09], [3.41, 7.63, 0.7], [7.52, 4.64, 4.6], [1.68, 7.88, 7.89], [4.43, 6.83, 9.01], [6.85, 1.7, 4.67], [9.84, 7.06, 8.96], [3.83, 4.26, 7.29], [3.14, 10.43, 0.7], [0.88, 10.06, 2.91], [6.92, 5.22, 1.48], [3.42, 2.16, 10.89]], "Zn": [[7.42, 7.91, 7.97], [10.38, 4.66, 3.24], [3.62, 4.79, 0.91], [1.5, 1.07, 5.05], [9.69, 2.72, 5.37], [8.53, 4.34, 8.45], [2.55, 5.01, 4.46], [8.73, 1.38, 0.02], [0.57, 3.19, 10.5], [5.52, 9.96, 6.23], [5.98, 2.54, 1.64], [8.42, 0.03, 6.44], [10.47, 9.99, 8.48], [2.97, 10.45, 7.6], [4.25, 2.0, 5.75]]}}, "density": {"method": "The volume that VASP's r²SCAN+rVV10 gave after the learned potential's quench.", "known_error": "It was 4% from the measured density (root mean square) in 45 oxide glasses and dense films.", "g_per_cm3": 3.28}, "thermal_conductivity": {"method": "Calculated by the harmonic theory of Allen and Feldman, in r²SCAN+rVV10 without spin, by our plane-wave PAW DFT code. That relaxed the cell's atoms again at its volume, to 0.003 eV/Å, and found its force constants by perturbation theory, at 500 eV and Γ. They were interpolated to 4×4×4 wavevectors, with the long-ranged forces of the Born charges. A mode's diffusivity sums its couplings to the others by the heat flux, and we gave that sum's delta function a Gaussian's standard deviation of 1.3 meV, which is four spacings of the lower half of the modes. The modes have Bose–Einstein statistics, and the structure is frozen at every temperature. Anharmonicity, the long free paths of sound waves, any electrons' heat and a film's interfaces are left out.", "known_error": "It usually reads low, and it failed its check on films. For about 55 bulk oxide glasses at room temperature, it gave a median 0.8 of the measured value, and 0.65 to 1.1 for eight in ten. About a quarter of those were measured as diffusivities, which we multiplied by our own heat capacities. For 19 oxide and nitride films the median was 0.8 too, but that range was 0.5 to 1.6, and it predicted the changes between one laboratory's films no better than assuming none. In–Zn and In–Ga–Zn oxides read 0.45 to 0.75, and no oxide of Hf or Zr could be checked. Other temperatures are nearly unchecked, and the cold values can be much lower still, as Si₃N₄'s was at 100 K.", "at_300_k_w_per_m_k": 0.693, "along_x_y_and_z_at_300_k_w_per_m_k": [0.625, 0.734, 0.719], "by_temperature_w_per_m_k": {"100 K": 0.391, "150 K": 0.511, "200 K": 0.591, "250 K": 0.649, "300 K": 0.693, "400 K": 0.752, "500 K": 0.79, "600 K": 0.815}}, "dielectric_response": {"method": "Perturbation theory in r²SCAN+rVV10 by our DFT code, on a shifted 2×2×2 mesh, with the ions' part from the harmonic modes at Γ. One soft mode can dominate that part in a cell.", "known_error": "These weren't themselves checked against measurements. In 356 oxide cells both constants were a median 2% above those of a method in VASP, whose static constant erred by about 25% against measured oxides. That one was 1.6 to 1.8 times too high for five of nine films with much La or Zr, and only 0.4 to 0.6 of the four highest measured constants, those of Nb₂O₅, SrTa₂O₆, LaLuO₃ and a bismuth borate.", "electronic_dielectric_constant": 2.62, "static_dielectric_constant": 6.57, "mean_born_charges_e": {"O": -1.71, "Si": 3.17, "Zn": 2.08}}, "run_times": ["r²SCAN+rVV10 relaxation, perturbation theory with a field and Allen–Feldman sums in our DFT code (99 atoms): 523 s on 16 vCPUs (AMD EPYC)."]}